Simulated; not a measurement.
{"formula": "NiInSb", "space_group": "F-43m", "property": "band gap", "method": {"name": "HSE06, without phonons or spin–orbit coupling, but for the values that name the coupling", "program": "dft", "known_error": "In our tests HSE06 closed several narrow gaps, of up to 0.3 eV, and an optical one of 0.75 eV. A zero can also be false where the real crystal has a lower symmetry."}, "values": {"band_gap_eV": 0.0, "band_gap_with_spin_orbit_eV": 0.0}, "structure": {"cell": {"a": 6.22}, "sites": [["Ni", "4a", 0, 0, 0], ["In", "4c", 0.25, 0.25, 0.25], ["Sb", "4d", 0.75, 0.75, 0.75]], "relaxed_in": "r²SCAN", "starting_structure": "a calculated one from the Open Quantum Materials Database"}, "ground_state": {"method": "r²SCAN", "program": "dft", "energy_above_hull_meV_per_atom": 63, "band_gap_eV": 0.0, "band_gap_with_spin_orbit_eV": 0.0, "magnetic_order": "none"}, "notes_on_the_results": {"notes": ["When HSE06 is made self-consistent with spin–orbit coupling, there is still no gap."]}, "run_times": {"this_property": ["HSE06 single point with band energies (3 atoms, 6×6×6 k-mesh, bands at 1 k-point): 8 s on 16 vCPUs (AMD EPYC).", "r²SCAN+SOC single point with band energies (3 atoms, 432 k-points, with a search for the band edges over many further k-points): 11 s on 4 vCPUs (AMD EPYC).", "HSE06+SOC single point (3 atoms, 6×6×6 k-mesh): 35 s on 16 vCPUs (AMD EPYC).", "Together these used 12 vCPU-minutes."]}}